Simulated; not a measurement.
{"formula": "BaNbVO6", "space_group": "P3", "property": "electric field gradients and quadrupole couplings", "method": {"name": "r²SCAN", "program": "dft", "known_error": "In our tests on 74 crystals, 83 quadrupole couplings of various elements lay typically 10% from the measured ones, and within 25% four times in five, though small ones can be far off."}, "notes": ["The gradients are for atoms at rest. Vzz is the tensor's principal value of largest size. A coupling is the size of eQVzz/h, for the isotope's tabulated quadrupole moment Q (Stone, IAEA, INDC(NDS)-0833, 2021). A site's number counts its element's sites in the structure's order.", "The remaining notes are on the crystal's structure and ground state.", "In our tests on thirteen oxides of pentavalent V, the gap in r²SCAN was from 13% narrower than the measured one to 30% wider, and more often wider."], "caution": "Some of these results are doubtful; see the notes after them.", "structure": {"cell": {"a": 5.203, "c": 5.691}, "sites": [["Ba", "1a", 0, 0, 0], ["Nb", "1b", "1/3", "2/3", 0.4543], ["V", "1c", "2/3", "1/3", 0.5493], ["O", "3d", 0.3961, 0.0156, 0.3083], ["O", "3d", 0.4084, 0.397, 0.6957]], "relaxed_in": "r²SCAN", "starting_structure": "a calculated one from the Alexandria database"}, "values": {"sites": {"Ba": {"Vzz_1e21_V_per_m2": -7.25, "asymmetry": 0.0, "isotope": "137Ba", "quadrupole_coupling_size_MHz": 41.4, "highest_NQR_line_MHz": 20.7}, "Nb": {"Vzz_1e21_V_per_m2": 5.59, "asymmetry": 0.0, "Vzz_axis": "along c", "isotope": "93Nb", "quadrupole_coupling_size_MHz": 43.3, "highest_NQR_line_MHz": 7.21}, "V": {"Vzz_1e21_V_per_m2": 1.06, "asymmetry": 0.0, "isotope": "51V", "quadrupole_coupling_size_MHz": 1.33, "highest_NQR_line_MHz": 0.285}, "O1": {"Vzz_1e21_V_per_m2": 2.35, "asymmetry": 0.9, "isotope": "17O", "quadrupole_coupling_size_MHz": 1.45, "highest_NQR_line_MHz": 0.391}, "O2": {"Vzz_1e21_V_per_m2": 1.37, "asymmetry": 0.56, "isotope": "17O", "quadrupole_coupling_size_MHz": 0.849, "highest_NQR_line_MHz": 0.241}}}, "ground_state": {"method": "r²SCAN", "program": "dft", "energy_above_hull_meV_per_atom": 58, "magnetic_order": "none"}, "notes_on_the_results": {"notes": ["By Löwdin's projections, Nb's d orbitals hold 3.08 electrons, and dxy + dx²−y² − (dxz + dyz)/2 − dz² is +0.11, with z along the axis of Vzz. These counts move charge from anions to cations, so they compare only between sites with like neighbours, and to about 0.03 electron. A positive imbalance makes Vzz more positive, but uneven p orbitals, which aren't counted, often outweigh it.", "Where the asymmetry is near 1, Vzz's sign and axis say little."]}, "run_times": {"this_property": ["r²SCAN single point with electric field gradients (9 atoms, 7×7×7 k-mesh): 12 s on 4 vCPUs (AMD EPYC).", "r²SCAN single point (9 atoms, 7×7×7 k-mesh): 13 s on 4 vCPUs (AMD EPYC).", "Together these used 1.7 vCPU-minutes."]}}